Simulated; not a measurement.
{"formula": "Ru5Al4Sn", "space_group": "P4/mmm", "property": "optical response and colour of a metal", "method": {"name": "r²SCAN", "program": "dft", "known_error": "In our tests on 21 metals, its reflectance near 633 nm missed the measured one by 4 percentage points in the median, but by 19 to 28 in copper, TiN and AuAl₂, and in an earlier test by 38 in VN."}, "notes": ["The spectrum is that of independent particles, without local fields or spin–orbit coupling. The free electrons' damping isn't calculated, but taken as 0.1 eV. The transitions between bands are smeared by 0.1 eV, and their lifetimes, which would smooth peaks and dips, are left out.", "A reflectance is a flat surface's at normal incidence, and the colour is that of its mirror reflection in daylight. They and ε are means over polarisations. The film is free-standing and has that mean ε, and the sunlight is AM1.5G. The sphere is far smaller than the wavelength, and a value for a range is a mean over photon energy. The dip is the lowest clear local minimum from 390 to 750 nm, and its place is only rough.", "The lowest plasmon is taken as the first energy at which ε₁ rises through zero with an ε₂ under 2, or under 5 if that zero is sharp. The strongest peak of energy loss can lie far higher. Over 8 eV ε₁ often grazes zero, so the plasmon can be many eV wide, and another zero could have counted. Its energy hasn't been tested against measurement."], "values": {"unscreened_plasma_energy_of_free_electrons_eV": 6.81, "least_unscreened_plasma_energy_over_polarisations_eV": 6.29, "polarisation_of_plasmon_and_onset": "across c", "lowest_plasmon_eV": 22.39, "interband_onset_eV": null, "reflectance_percent": {"450 nm": 44, "550 nm": 34, "633 nm": 27, "650 nm": 28}, "permittivity_at_633_nm": {"ε1": 2.0, "ε2": 5.6}, "dip_in_reflectance": {"wavelength_nm": 630, "reflectance_percent": 27}, "interband_ε2": {"0.5 eV": 26, "0.75 eV": 4.9, "1 eV": 2.6, "1.25 eV": 2.0, "1.5 eV": 2.1, "2 eV": 5.4, "3 eV": 11, "5 eV": 5.5}, "colour_CIELAB": {"L*": 65, "a*": -3, "b*": -12, "C*": 12}, "sunlight_absorbed_by_an_opaque_piece_percent": 38, "daylight_through_a_10_nm_film_percent": 45, "width_of_hyperbolic_range_eV": 0.0, "absorption_of_a_small_sphere_in_water_um2_per_um3": {"400 to 700 nm": 18, "700 to 1350 nm": 12}, "mean_interband_ε2_from_800_to_2500_nm": 5.0}, "structure": {"cell": {"a": 3.032, "c": 15.09}, "sites": [["Ru", "1a", 0, 0, 0], ["Ru", "2g", 0, 0, 0.1946], ["Ru", "2g", 0, 0, 0.3912], ["Al", "2h", 0.5, 0.5, 0.0973], ["Al", "2h", 0.5, 0.5, 0.2906], ["Sn", "1d", 0.5, 0.5, 0.5]], "relaxed_in": "r²SCAN", "starting_structure": "a calculated one from the Alexandria database"}, "ground_state": {"method": "r²SCAN", "program": "dft", "energy_above_hull_meV_per_atom": 22, "magnetic_order": "none"}, "notes_on_the_results": {"notes": ["The free electrons' plasma energy is 6.81 eV (7.1 across c and 6.3 along c). The plasmon is given for light polarised across c, where the crystal conducts best. That polarisation's ε₁ first rises through zero at 1.85 eV, but with an ε₂ of 5.0 that is too damped to count as a plasmon. The lowest zero that is sharp, or has little loss, is the plasmon at 22.39 eV.", "Up to 8 eV, the mean ε₂ of the transitions between bands has local peaks of 13 at 2.7 eV and 11 at 6.9 eV. For light polarised across c, the ε₂ of the transitions between bands is already over 1 at 0.3 eV, the lowest energy that is looked at, so no onset is given. A clear window, in which it stays under 1 just above the plasmon, is looked for only where the plasmon lies under 5 eV.", "At 633 nm, depending on the polarisation, it reflects 28% across c and 25% along c, a contrast of 3 points.", "Between 0.5 and 5 eV, a small sphere of it in water absorbs with its most prominent peak at 1.70 eV, where its cross-section for each volume is 46 μm² per μm³ and ε is −4.1 + 3.6i for the polarisation that absorbs most. By 5 eV that cross-section has risen further, to 65. The sphere's plasmon needs ε₁ near −3.5 and a small ε₂.", "From 4.83 eV to 4.95 eV, ε₁ is negative for one polarisation and positive for another. But to count as hyperbolic it has to be larger in size than ε₂ in both, and no such range is 0.05 eV wide. Within that stretch it comes nearest at 4.88 eV, where ε is 0.14 + 5.8i across c and −0.14 + 6.6i along c."]}, "run_times": {"this_property": ["r²SCAN single point with independent-particle optics (10 atoms, 392 k-points, 124 bands, k·p interpolation between the k-points): 1.7 min on 4 vCPUs (AMD EPYC)."]}}